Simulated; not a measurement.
{"formula": "Fe2Co3Pt3", "space_group": "Pmmm", "property": "plasma frequency and Fermi velocity", "method": {"name": "r²SCAN", "program": "The DFT code and BoltzTraP2 26.3.1", "known_error": "In our tests on 28 metals, its plasma frequencies missed the measured ones by 13% in the median and were mostly too high, most of all in the magnets Fe and FeSn, at 1.7 and 2.6 times the measured."}, "notes": ["BoltzTraP2 interpolated the bands from 322 irreducible k-points. The sums over the Fermi surface are at 300 K, without spin–orbit coupling. The plasma frequency is Drude's, unscreened. All electrons are taken to have one mean free path λ, which isn't calculated. Correlations that make electrons heavier are left out.", "These are the figures of the magnetic order that is given, and can change much with that order.", "The remaining notes are on the crystal's structure and ground state.", "r²SCAN puts the magnetic metals Cr, Fe and Co too low in energy beside many of their compounds, so one that has been made can seem unstable, most of all where that element is among its competing phases.", "r²SCAN can give a metal moments that are too large, or that the real one lacks, and can choose the wrong order."], "values": {"plasma_frequency_eV": 5.64, "rms_fermi_velocity_1e5_m_per_s": 5.92, "resistivity_times_mean_free_path_1e-16_ohm_m2": 11.4, "lowest_plasma_frequency_eV": 5.37, "highest_plasma_frequency_eV": 5.88, "resistivity_times_mean_free_path_along_best_axis_1e-16_ohm_m2": 9.75, "resistivity_times_mean_free_path_along_worst_axis_1e-16_ohm_m2": 14.2, "spin_polarisation_of_current_percent": 57}, "structure": {"cell": {"a": 3.644, "b": 3.777, "c": 7.602}, "sites": [["Fe", "2q", 0, 0, 0.2404], ["Co", "1b", 0.5, 0, 0], ["Co", "1e", 0, 0.5, 0], ["Co", "1g", 0, 0.5, 0.5], ["Pt", "1d", 0.5, 0, 0.5], ["Pt", "2t", 0.5, 0.5, 0.241]], "relaxed_in": "r²SCAN", "starting_structure": "a calculated one from the Alexandria database"}, "ground_state": {"method": "r²SCAN", "program": "dft", "energy_above_hull_meV_per_atom": 34, "magnetic_order": "ferromagnetic"}, "notes_on_the_results": {"notes": ["The plasma frequency is 5.88 eV along a, 5.65 along b and 5.37 along c, with a root mean square of 5.64.", "The resistivity times λ is 9.75 × 10⁻¹⁶ Ω m² along a, 10.9 along b and 14.2 along c, with a harmonic mean of 11.4.", "The mean plasma frequency is 4.99 eV for the majority spin and 2.62 eV for the minority spin, which add in squares. In these sums the two spins have 0.12 and 0.34 states per eV and atom, with root-mean-square velocities of 10.4 and 3.19 × 10⁵ m/s. With one relaxation time, the current's spin polarisation is 57%, in favour of the majority spin."]}, "run_times": {"this_property": ["r²SCAN single point with band energies, 3 runs (8 atoms, 880 k-points, spin-polarised): from 24 s (bands at 322 k-points) to 36 s (bands at 320 k-points) on 16 vCPUs (AMD EPYC), summing to 87 s.", "BoltzTraP2, band interpolation and Boltzmann transport, 2 runs (8 atoms): 31 s (19 bands, 132 irreducible k-points) and 40 s (18 bands, 322 irreducible k-points) on 4 vCPUs (Intel Xeon).", "Together these used 28 vCPU-minutes."]}}